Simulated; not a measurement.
{"formula": "Fe6Rh5Ir", "space_group": "Immm", "property": "magnetic ground state among collinear orders", "method": {"name": "r²SCAN", "program": "dft", "known_error": "On metals of V to Ni other than oxides and halides in our tests, it told rightly whether a magnet has a net moment or is an antiferromagnet in 82 of 96, made strong magnets' net moments 14% too large on average, and gave moments to 13 of 22 that have no magnetic order. Its competing phases and elements may have used any of our builds. Put on one zero, their energies agreed within 0.13 meV per atom in nine of ten, but about one magnetic run in fifty ended in another state."}, "notes": ["The moments are spins alone, and a site's is that within a sphere whose radius is about 0.4 of its atom's shortest bond.", "A label such as Fe1 counts that element's sites, in the structure's order.", "The values with spin–orbit coupling rest on a further run, with no atom moved and the spins started along c. All the others leave it out.", "Moments that are too large can reverse the polarisation's sign, as they do in iron.", "r²SCAN puts the magnetic metals Cr, Fe and Co too low in energy beside many of their compounds, so one that has been made can seem unstable, most of all where that element is among its competing phases.", "In our tests r²SCAN made most magnetic metals' net moments too large, a few by over half. A weak moment can be several times too large, and even a large one may not be real.", "The magnetic orders were compared without spin–orbit coupling, which is strong on Rh and Ir, and can change which is lowest."], "caution": "Some of these results are doubtful; see the notes after them.", "structure": {"cell": {"a": 4.236, "b": 5.988, "c": 12.712}, "sites": [["Fe", "4g", 0, 0.2498, 0], ["Fe", "8l", 0, 0.2501, 0.3334], ["Rh", "2b", 0, 0.5, 0.5], ["Rh", "4i", 0, 0, 0.1671], ["Rh", "4j", 0.5, 0, 0.3326], ["Ir", "2c", 0.5, 0.5, 0]], "relaxed_in": "r²SCAN", "starting_structure": "a calculated one from the Alexandria database"}, "values": {"magnetic_order": "ferromagnetic", "kind_of_order_is_decided_in_this_method": true, "net_moment_μB_per_formula_unit": 26.55, "magnetisation_T": 1.92, "site_moments_μB": {"Fe1": 3.42, "Fe2": 3.44, "Rh1": 1.11, "Rh2": 1.13, "Rh3": 1.12, "Ir": 1.0}, "spin_polarisation_at_fermi_level_percent": -82, "with_spin_orbit": {"sizes_of_spin_moments_μB": {"Fe": 3.42, "Rh": 1.11, "Ir": 0.97}, "net_spin_moment_μB_per_formula_unit": 26.33}, "without_it_on_the_same_k_points": {"sizes_of_spin_moments_μB": {"Fe": 3.42, "Rh": 1.11, "Ir": 0.99}, "net_spin_moment_μB_per_formula_unit": 26.39}, "list_of_orders": [{"order": "parallel spins", "energy_meV_per_magnetic_atom": 0}, {"order": "spins opposed in all of the Fe1–Fe1 pairs at 2.99 Å, all of the Fe1–Fe2 pairs at 2.99 Å and all of the Fe2–Fe2 pairs at 3.00 Å", "energy_meV_per_magnetic_atom": 27}, {"order": "spins opposed in none of the Fe1–Fe1 pairs at 2.99 Å, half of the Fe1–Fe2 pairs at 2.99 Å and 1/4 of the Fe2–Fe2 pairs at 3.00 Å", "energy_meV_per_magnetic_atom": 76}]}, "ground_state": {"method": "r²SCAN", "program": "dft", "energy_above_hull_meV_per_atom": 7}, "notes_on_the_results": {"notes": ["By their coarse meshes of k-points, the list's energies can be several meV off.", "The polarisation is averaged over about 0.1 eV, and is negative since it favours the minority spin.", "The crystal's relaxation moved far from the starting structure.", "This is the lowest state found from 26 collinear starts. The list's distances and energies, per Fe, are from rougher runs with fewer k-points, on the structure relaxed from parallel spins. With the two compared states relaxed and with the full k-points, the best other state lies 26 meV per Fe higher. The list leaves out further states, from +76 up."]}}